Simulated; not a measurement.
{"formula": "Rb2Ce(BO3)2", "space_group": "R-3m", "property": "Bader charges", "method": {"name": "r²SCAN, with Bader's analysis of the density", "program": "our DFT code", "known_error": "In our tests on over 100 crystals, our DFT code's and VASP's mean charges of an element differed by 0.01 e in the median, and by about 0.3 e at most, in perchlorates, where our DFT code's match a calculation with all the electrons."}, "notes": ["A Bader charge is not an oxidation state: in a salt it's usually smaller, and in an alloy it also counts how the atoms share the space.", "Our own script averages the atoms' charges, and gives any maximum of the density on a bond between two like atoms of a non-metal or metalloid to those atoms.", "The remaining notes are on the crystal's structure and ground state.", "The gap in r²SCAN is typically 20 to 30% too narrow, by our tests."], "values": {"mean_charges_e": {"Rb": 0.86, "Ce": 2.47, "B": 2.4, "O": -1.5}, "mean_basin_volumes_Å3": {"Rb": 23.7, "Ce": 15.8, "B": 1.7, "O": 16.5}}, "structure": {"cell": {"a": 5.534, "c": 18.742}, "sites": [["Rb", "6c", 0, 0, 0.2091], ["Ce", "3a", 0, 0, 0], ["B", "6c", 0, 0, 0.4041], ["O", "18h", 0.144, 0.856, 0.5954]], "relaxed_in": "r²SCAN", "starting_structure": "a calculated one from the Alexandria database"}, "ground_state": {"method": "r²SCAN", "program": "our DFT code", "energy_above_hull_meV_per_atom": 19, "magnetic_order": "none"}, "run_times": {"this_property": ["Our DFT code, r²SCAN single point with Bader charges (11 atoms, 245 k-points): 30 s on 4 vCPUs (Intel Xeon)."]}}